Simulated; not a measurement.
{"formula": "CrOF", "space_group": "Pmmn", "property": "magnetic ordering temperature, exchange couplings and magnons", "method": {"name": "r²SCAN+U+rVV10 (U = 1 eV on Cr) fit to collinear orders' energies, with a classical Monte Carlo", "program": "The DFT code and UppASD 6.0.2", "known_error": "On oxides and fluorides with a U it was mostly too low, and came within a quarter of the measured ordering temperature for 7 of 9 in our first test but only 1 of 11 in a second, where it gave 0.1 to 2 times the measured one, and it was far too high for a ferromagnetic iodide."}, "notes": ["The couplings are from the energies of collinear orders, with the relaxed crystal held. 31 runs were made, in cells of up to 24 atoms. The k-meshes have 32 to 140 points.", "The magnons are from linear spin-wave theory without anisotropy.", "The Curie–Weiss temperature is much rougher than an ordering temperature, and can have the wrong sign where couplings compete.", "A coupling's neighbours are the number of such pairs that an atom of its first site has, on average.", "With the same couplings, quantum spins S would have mean-field and Curie–Weiss temperatures (S + 1)/S times as large as these classical ones.", "With a U the couplings and magnons may still be too strong. Classical spins order too low, which can hide that in the temperature.", "The remaining notes are on the crystal's structure and ground state.", "In our tests on oxides, the gap in r²SCAN with a U missed measured ones by 0.5 eV on average, and was about as often too wide as too narrow.", "r²SCAN+U+rVV10 can choose the wrong magnetic order, or give one to a crystal that really has none."], "values": {"neel_temperature_K": 105, "mean_field_temperature_K": 158, "curie_weiss_temperature_K": 151, "model_keeps_the_order": true, "magnon_bandwidth_meV": 44, "fastest_magnon_speed_km_per_s": 1.7, "slowest_magnon_speed_km_per_s": 0.5, "mean_spins_with_what_they_induce_μB": {"Cr": 3.0}, "chief_couplings": [{"pair": "Cr–Cr", "distance_Å": 2.99, "neighbours": 2, "spins": "parallel", "J_meV": 4.71}, {"pair": "Cr–Cr", "distance_Å": 2.99, "neighbours": 4, "spins": "parallel", "J_meV": 3.71}, {"pair": "Cr–Cr", "distance_Å": 3.88, "neighbours": 2, "spins": "parallel", "J_meV": 7.62}, {"pair": "Cr–Cr", "distance_Å": 4.53, "neighbours": 4, "spins": "opposed", "J_meV": -0.23}, {"pair": "Cr–Cr", "distance_Å": 4.9, "neighbours": 4, "spins": "parallel", "J_meV": 0.05}, {"pair": "Cr–Cr", "distance_Å": 5.18, "neighbours": 4, "spins": "parallel", "J_meV": 0.08}, {"pair": "Cr–Cr", "distance_Å": 5.99, "neighbours": 2, "spins": "parallel", "J_meV": -0.24}, {"pair": "Cr–Cr", "distance_Å": 6.25, "neighbours": 4, "spins": "parallel", "J_meV": 0.09}]}, "structure": {"origin_choice": 2, "cell": {"a": 2.993, "b": 3.878, "c": 5.535}, "sites": [["Cr", "2a", 0.25, 0.25, 0.1555], ["O", "2b", 0.25, 0.75, 0.0819], ["F", "2b", 0.25, 0.75, 0.6213]], "relaxed_in": "r²SCAN+U+rVV10 (U = 1 eV on Cr)", "starting_structure": "a calculated one from the Materials Project"}, "ground_state": {"method": "r²SCAN+U+rVV10", "program": "dft", "energy_above_hull_meV_per_atom": 43, "magnetic_order": "antiferromagnetic"}, "notes_on_the_results": {"notes": ["They are fitted to E = −Σ J e·e over pairs of unit vectors, so a positive J favours parallel spins. There are 15 couplings, out to 7.4 Å, which take in those of longer bonds. Of the couplings, 7 are too small to tell from none, and taken as none. The fit misses the energies by 0.08 meV per spin, where those energies span 33 meV per spin.", "All of one atom's couplings add up to: Cr +40.9 meV. In such a sum each counts as positive where it favours this order. In the model, parallel spins lie 0.92 meV per spin above this order, with the structure held.", "In the model this order is stable against every small turn, so no spiral, canting or other order lies lower.", "The remaining notes are on the crystal's structure and ground state.", "An estimate puts this formula's other structure higher. It rests on a stored DFT result in the DFT code's r²SCAN+U, shifted by a fit to the scale of the DFT code's r²SCAN+U+rVV10. Only the shift depends on a structure that a learned potential relaxed."]}, "run_times": {"this_property": ["r²SCAN+U+rVV10 single point, 19 runs (spin-polarised): from 6 s (6 atoms, 140 k-points) to 17 s (12 atoms, 72 k-points) on 4 vCPUs, summing to 3.2 min.", "r²SCAN+U+rVV10 single point, 12 runs (24 atoms, spin-polarised): from 7 s (36 k-points) to 10 s (32 k-points) on 16 vCPUs (AMD EPYC), summing to 98 s.", "UppASD, classical Heisenberg Monte Carlo temperature scan with the model's ground state and spin waves (4 spins and 52 couplings per cell, supercells of some thousands of spins): 47 s on 16 vCPUs (AMD EPYC).", "Together these used 52 vCPU-minutes."]}}